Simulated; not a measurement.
{"formula": "CrNi12Ga3", "space_group": "P4/mmm", "property": "Bader charges", "method": {"name": "r²SCAN, with Bader's analysis of the density", "program": "our DFT code", "known_error": "In our tests on over 100 crystals, our DFT code's and VASP's mean charges of an element differed by 0.01 e in the median, and by about 0.3 e at most, in perchlorates, where our DFT code's match a calculation with all the electrons."}, "notes": ["Sites are numbered by element in the order of the structure's list, and are given only where an element's atoms differ by 0.05 e or more.", "A Bader charge is not an oxidation state: in a salt it's usually smaller, and in an alloy it also counts how the atoms share the space.", "Our own script averages the atoms' charges, and gives any maximum of the density on a bond between two like atoms of a non-metal or metalloid to those atoms.", "Electrons between the atoms, as in an electride, count as an atom's unless the density has a maximum there.", "The remaining notes are on the crystal's structure and ground state.", "r²SCAN can give a metal moments that are too large, or that the real one lacks, and can choose the wrong order."], "values": {"mean_charges_e": {"Cr": 0.87, "Ni": -0.18, "Ga": 0.45}, "charges_of_unlike_sites_e": {"Ni1": -0.26, "Ni2": -0.15, "Ni3": -0.15, "Ni4": -0.22, "Ni5": -0.15}, "mean_basin_volumes_Å3": {"Cr": 9.6, "Ni": 11.2, "Ga": 10.9}}, "structure": {"cell": {"a": 3.535, "c": 14.108}, "sites": [["Cr", "1a", 0, 0, 0], ["Ni", "1c", 0.5, 0.5, 0], ["Ni", "1d", 0.5, 0.5, 0.5], ["Ni", "2h", 0.5, 0.5, 0.2489], ["Ni", "4i", 0, 0.5, 0.1233], ["Ni", "4i", 0, 0.5, 0.3746], ["Ga", "1b", 0, 0, 0.5], ["Ga", "2g", 0, 0, 0.2505]], "relaxed_in": "r²SCAN", "starting_structure": "a calculated one from the Alexandria database"}, "ground_state": {"method": "r²SCAN", "program": "our DFT code", "energy_above_hull_meV_per_atom": 0, "magnetic_order": "ferrimagnetic"}, "run_times": {"this_property": ["Our DFT code, r²SCAN single point with Bader charges (16 atoms, 1,176 k-points, spin-polarised): 73 s on 16 vCPUs (AMD EPYC)."]}}